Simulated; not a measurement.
{"reaction": "LaCl2I → LaCl2 + I", "what": "Loss of I from dichloroiodolanthanum as a radical, in the gas", "about": "Each species is calculated as one uncharged molecule in vacuum, in its lowest form found, whatever its form in a real solid, liquid or vapour. Molecules are chosen to fill series, and some have never been made.", "series": ["Loss of I from MCl2I as a radical, in the gas", "Loss of X from LaCl2X as a radical, in the gas", "Loss of I from LaIZ2 as a radical, in the gas"], "method": {"program": "The DFT code, in Gaussian basis sets, with all electrons and scalar relativity (X2C).", "structures": "Shapes, conformers and spins were searched with the learned potential OrbMol-v2. The lowest few of each spin were then relaxed in PBE0-D3(BJ), which also gave the harmonic vibrations. That used x2c-TZVPPall on C and H, and the energies' basis on other atoms.", "energies": "Single points on those structures, each with a search for lower electronic states, in x2c-TZVPPall (quadruple zeta from K on) with added diffuse functions, and with no counterpoise correction. Open shells are unrestricted, and so is a singlet where that lowers it. Each species has the spin that is lowest in ωB97M-V, which is the main method. ωB97M(2) is a double hybrid. Its second-order term can fail badly for a partly filled d shell, above all in the first row.", "CCSD(T)": "On restricted Hartree–Fock orbitals, in x2c-TZVPPall, plus MP2's change on going to x2c-QZVPPall with added diffuse functions. Hf to Hg instead have cc-pwCVTZ-PP and cc-pwCVQZ-PP, with core potentials. The valence is correlated, with any shells just under it, and the rest is frozen. It isn't extrapolated to a complete basis.", "thermal_terms": "An ideal gas at 1 bar, of rigid rotors with PBE0-D3(BJ)'s unscaled harmonic vibrations. The entropy of modes under about 100 cm⁻¹ is damped by Grimme's formula. Only one conformer counts, so entropies and free energies of floppy molecules are rough. All the methods share these terms, and the spin–orbit shift.", "charges_and_bond_orders": "Intrinsic charges and spin populations come from the DFT code's own form of intrinsic atomic orbitals, and bond orders are Wiberg–Mayer indices in similar orbitals.", "spin_orbit_coupling": "Its shift is that of self-consistent two-component PBE0, in a triple-zeta basis with spin–orbit core potentials on heavy atoms. A light degenerate radical has its first-order lowering instead, and a free F, Cl or Br atom has its hydride's shift plus that lowering (an atom's from the DFT code's built-in PBE atom)."}, "check_against_measurements": "This reaction counts as unchecked, as the check had too few cases like it. On 30 measured transition metals' bond enthalpies (nearly all to F, Cl or methyl, and none of them to Zr or Hf), ωB97M-V is off by a mean of 18 kJ/mol (4.8%), and passes the marks that were set beforehand.", "check_of_the_search": "Of 139 random reactions that were searched again, with 2.5 times the effort and other random starts, 0 of 263 species and 2 of 32 saddles came out over 4 kJ/mol lower. The largest fall in a barrier was 41 kJ/mol (13%). The reaction enthalpies moved by a mean of 0.1 kJ/mol (0.04%). That leaves out 1 whose repeat hadn't ended.", "products_less_reactants": {"enthalpy_at_298_K_kJ_per_mol": {"ωB97M-V": 374.5, "PBE0-D3(BJ)": 373.6, "r²SCAN-D4": 373.6, "ωB97M(2)": 377.0, "CCSD(T)": 373.5}, "agreement": "The 5 values agree on its sign. They span 4 kJ/mol, or 1% of ωB97M-V's.", "its_parts_kJ_per_mol": {"ωB97M-V electronic energy": 407.6, "spin–orbit shift": -31.6, "PBE0-D3(BJ) zero-point energy": -1.4, "heating to 298 K": 0.0}, "PBE0-D3(BJ)_entropy_at_298_K_J_per_mol_K": 118, "ωB97M-V_Gibbs_energy_at_1_bar_kJ_per_mol": {"298 K": 339, "500 K": 314, "700 K": 288}, "D3(BJ)_dispersion's_part_of_PBE0's_value_kJ_per_mol": 3.8}, "the_broken_bond_in_PBE0-D3(BJ)": {"ligand": "I", "distances_Å": {"La–I": 2.97}, "bond_order": 1.05, "relaxed_force_constant_N_per_m": 112, "ligand's_intrinsic_charge_e": -0.36, "ligand's_Bader_charge_e": -0.67, "electronic_energy_to_part_the_unrelaxed_fragments_kJ_per_mol": 405, "their_relaxation_afterwards_kJ_per_mol": {"the rest": 0, "the ligand": 0}}, "ceilings_on_the_rate": {"method": "A rough ceiling, as no path was searched: the equilibrium constant, times the rate at which the two products would rejoin if every collision of hard spheres 5 Å across did so, and at most kT/h. A barrier to rejoining, a change of spin or the need to line up makes the real rate lower, perhaps by powers of ten. It's the forward rate alone, in the high-pressure limit, so a small molecule at a reactor's pressure can be far slower, and a surface far faster. The rates aren't checked against measurements, and an error of 10 kJ/mol changes one 8-fold at 300 °C. The methods share their entropies, whose error can be tenfold too, and isn't in the spread.", "200 °C": {"log10_of_the_rate_per_s": {"ωB97M-V": -25.4, "PBE0-D3(BJ)": -25.3, "r²SCAN-D4": -25.3, "ωB97M(2)": -25.6, "CCSD(T)": -25.2}, "spread_across_methods_in_powers_of_ten": 0.4, "in_ωB97M-V": {"set_by": "the products' parting", "ΔH_kJ_per_mol": 374, "log10_of_the_prefactor_of_exp(−ΔH/RT)_per_s": 15.9}}, "300 °C": {"log10_of_the_rate_per_s": {"ωB97M-V": -18.1, "PBE0-D3(BJ)": -18.0, "r²SCAN-D4": -18.0, "ωB97M(2)": -18.3, "CCSD(T)": -18.0}, "spread_across_methods_in_powers_of_ten": 0.3, "in_ωB97M-V": {"set_by": "the products' parting", "ΔH_kJ_per_mol": 373, "log10_of_the_prefactor_of_exp(−ΔH/RT)_per_s": 15.9}}, "400 °C": {"log10_of_the_rate_per_s": {"ωB97M-V": -13.0, "PBE0-D3(BJ)": -13.0, "r²SCAN-D4": -13.0, "ωB97M(2)": -13.2, "CCSD(T)": -13.0}, "spread_across_methods_in_powers_of_ten": 0.3, "in_ωB97M-V": {"set_by": "the products' parting", "ΔH_kJ_per_mol": 373, "log10_of_the_prefactor_of_exp(−ΔH/RT)_per_s": 15.9}}}, "species": [{"species": "LaCl2I", "name": "dichloroiodolanthanum", "formula": "Cl2ILa", "spin": "singlet", "starts_relaxed": {"by the learned potential": 16, "by DFT, until clearly higher": 3}, "in_PBE0-D3(BJ)": {"bonds_to_the_centre": [{"ligand": "Cl", "count": 2, "distances_Å": {"La–Cl": 2.563}, "bond_order": 1.03, "relaxed_force_constant_N_per_m": 162, "ligand's_intrinsic_charge_e": -0.38}, {"ligand": "I", "count": 1, "distances_Å": {"La–I": 2.97}, "bond_order": 1.05, "relaxed_force_constant_N_per_m": 112, "ligand's_intrinsic_charge_e": -0.36}], "angles_degrees": {"Cl–La–Cl": [119], "Cl–La–I": [120]}, "centre's_charge_e": {"intrinsic": 1.13, "Bader": 2.05}, "dipole_moment_D": 1.17, "highest_filled_level_eV": -7.7, "orbital_gap_eV": 5.02, "zero_point_energy_kJ_per_mol": 5.6, "entropy_at_298_K_J_per_mol_K": 380, "strongest_harmonic_infrared_bands_[cm⁻¹,km/mol]": [[176, 31], [320, 78], [329, 139]], "atoms_Å": "La 0.000 0.000 0.000; Cl 0.520 1.527 -1.992; Cl 1.712 -0.182 1.899; I -2.737 -1.095 0.355"}}, {"species": "LaCl2", "name": "lanthanum dichloride", "formula": "Cl2La", "spin": "doublet", "⟨S²⟩_in_ωB97M-V": 0.751, "starts_relaxed": {"by the learned potential": 8, "by DFT, until clearly higher": 3}, "in_PBE0-D3(BJ)": {"bonds_to_the_centre": [{"ligand": "Cl", "count": 2, "distances_Å": {"La–Cl": 2.543}, "bond_order": 1.11, "relaxed_force_constant_N_per_m": 169, "ligand's_intrinsic_charge_e": -0.36}], "angles_degrees": {"Cl–La–Cl": [116]}, "centre's_charge_e": {"intrinsic": 0.72, "Bader": 1.41}, "centre's_intrinsic_spin_population": 1.02, "dipole_moment_D": 4.86, "highest_filled_level_eV": -4.35, "orbital_gap_eV": 2.19, "zero_point_energy_kJ_per_mol": 4.2, "entropy_at_298_K_J_per_mol_K": 317, "strongest_harmonic_infrared_bands_[cm⁻¹,km/mol]": [[323, 160]], "atoms_Å": "La 0.000 0.000 0.000; Cl -2.368 -0.686 0.623; Cl 1.252 -1.591 -1.539"}}, {"species": "I", "name": "iodine atom", "formula": "I", "smiles": "[I]", "spin": "doublet", "⟨S²⟩_in_ωB97M-V": 0.753}], "run_times": ["search over shapes, conformers and spins, with the learned potential OrbMol-v2, 2 runs (3 to 4 atoms): 11 to 22 s each on 4 vCPUs (AMD EPYC).", "PBE0-D3(BJ) relaxations and vibrations, in the DFT code, 3 runs (1 to 4 atoms): 6 to 526 s each on 4 vCPUs (AMD EPYC).", "single points in four functionals, with PBE0's charges and bond orders, in the DFT code, 3 runs (1 to 4 atoms): 7 to 131 s each on 4 vCPUs (AMD EPYC).", "PBE0 single points without and with spin–orbit coupling, in the DFT code, 3 runs (1 to 4 atoms): 4 to 23 s each on 4 vCPUs (AMD EPYC).", "CCSD(T) in a triple-zeta basis, and MP2 in a quadruple-zeta one, in the DFT code (4 atoms): 41 s on 16 vCPUs (AMD EPYC).", "CCSD(T) in a triple-zeta basis, and MP2 in a quadruple-zeta one, in the DFT code (3 atoms): 99 s on 8 vCPUs (AMD EPYC).", "CCSD(T) in a triple-zeta basis, and MP2 in a quadruple-zeta one, in the DFT code (1 atoms): 5 s on 4 vCPUs (AMD EPYC).", "PBE0-D3(BJ) single points of the two unrelaxed fragments, in the DFT code (3 atoms): 20 s on 4 vCPUs (AMD EPYC)."]}